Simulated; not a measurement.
{"formula": "HfTiNi2Sn2", "space_group": "Pm", "property": "relaxed structure and formation energy", "method": {"name": "r²SCAN", "program": "dft", "known_error": "On alloys and other crystals with few anions or none in our tests, it missed measured formation enthalpies by 0.05 eV per atom and volumes by 1.5% on average. Its competing phases and elements may have used any of our builds. Put on one zero, their energies agreed within 0.13 meV per atom in nine of ten, but about one magnetic run in fifty ended in another state."}, "notes": ["A learned potential took the relaxation's first steps, and DFT finished it. No distortion of lower symmetry was looked for, except any that an order of spins or orbitals brings, so the crystal may be unstable against one.", "The values with spin–orbit coupling rest on a further run, with no atom moved. All the others leave it out.", "The hull is built from a list of measured and predicted phases of these elements, in the same method. Most of those were relaxed by a learned potential and then loosely by DFT, which in a few left the potential's cell as it was.", "In our tests the cohesive energies of 22 transition metals missed by 0.4 eV per atom on average, and a compound carries its elements' errors in proportion.", "A label such as Hf1 counts that element's sites, in the structure's order.", "Our list of phases has no other structure of this formula, so none was compared.", "In an intermetallic compound, boride, carbide or silicide of a transition metal, the gap in r²SCAN can be too wide as well as too narrow."], "caution": "Some of these results are doubtful; see the notes after them.", "values": {"formation_energy_eV_per_atom": -0.622, "energy_above_hull_meV_per_atom": 9, "cohesive_energy_eV_per_atom": 5.1, "band_gap_eV": 0.52, "gap_is_direct": true, "least_direct_gap_eV": 0.52, "density_g_per_cm3": 8.96, "volume_Å3_per_atom": 17.96, "magnetic_order": "none", "formation_energy_with_spin_orbit_eV_per_atom": -0.622, "band_gap_with_spin_orbit_eV": 0.51, "least_direct_gap_with_spin_orbit_eV": 0.51, "dimensions_of_bonding": 3, "is_polar": true, "nearest_neighbours_Å": {"Ni–Sn": 2.53, "Ti–Ni": 2.55, "Hf–Ni": 2.61}, "neighbours": {"Hf1, Hf2, Hf3 and Hf4": "4 Ni at 2.61 to 2.63 Å and 6 Sn at 2.98 to 3.05 Å", "Ti1, Ti2, Ti3 and Ti4": "4 Ni at 2.55 to 2.60 Å and 6 Sn at 2.94 to 3.02 Å", "Ni1, Ni6 and Ni8": "1 Ti at 2.55 to 2.56 Å, 4 Sn at 2.59 to 2.67 Å and 3 Hf at 2.61 to 2.62 Å", "Ni2, Ni4 and Ni5": "4 Sn at 2.57 to 2.65 Å, 2 Ti at 2.55 to 2.58 Å and 2 Hf at 2.61 to 2.63 Å", "Ni3": "4 Sn (1 at 2.53, 1 at 2.58 and 2 at 2.59 Å), 3 Ti (1 at 2.57 and 2 at 2.60 Å) and 1 Hf at 2.62 Å", "Ni7": "4 Sn (1 at 2.54, 1 at 2.56 and 2 at 2.57 Å) and 4 Ti (1 at 2.58 and 3 at 2.60 Å)", "Sn1 and Sn6": "4 Ni at 2.56 to 2.65 Å, 2 Hf at 2.98 to 3.03 Å and 4 Ti at 2.97 to 3.00 Å", "Sn2 and Sn7": "4 Ni at 2.58 to 2.67 Å, 2 Ti at 2.97 to 3.02 Å and 4 Hf at 2.99 to 3.03 Å", "Sn3": "4 Ni (2 at 2.57 and 2 at 2.59 Å), 5 Ti (1 at 2.95 and 4 at 3.00 Å) and 1 Hf at 3.03 Å", "Sn4 and Sn8": "4 Ni at 2.53 to 2.63 Å, 3 Ti at 2.94 to 2.97 Å and 3 Hf at 3.02 to 3.03 Å", "Sn5": "4 Ni (2 at 2.61 and 2 at 2.65 Å), 1 Ti at 2.98 Å and 5 Hf (4 at 3.00 and 1 at 3.05 Å)"}, "lowest_mixture_of_other_formulas": [{"formula": "HfNiSn", "space_group": "F-43m", "share_of_atoms": 0.5, "formation_energy_eV_per_atom": -0.681, "structure_is_from": "the Materials Project"}, {"formula": "TiNiSn", "space_group": "F-43m", "share_of_atoms": 0.5, "formation_energy_eV_per_atom": -0.581, "structure_is_from": "the Materials Project"}], "energy_above_that_mixture_meV_per_atom": 9}, "structure": {"cell": {"a": 8.479, "b": 4.24, "c": 12.715, "beta": 109.46}, "sites": [["Hf", "1a", 0, 0, 0], ["Hf", "1a", 0.2496, 0, 0.4986], ["Hf", "1a", 0.5015, 0, 0.0013], ["Hf", "1b", 0.1244, 0.5, 0.7485], ["Ti", "1a", 0.7504, 0, 0.5], ["Ti", "1b", 0.3756, 0.5, 0.2512], ["Ti", "1b", 0.6261, 0.5, 0.75], ["Ti", "1b", 0.8757, 0.5, 0.2501], ["Ni", "1a", 0.0573, 0, 0.6217], ["Ni", "1a", 0.3159, 0, 0.1293], ["Ni", "1a", 0.5657, 0, 0.6245], ["Ni", "1a", 0.8144, 0, 0.1296], ["Ni", "1b", 0.1873, 0.5, 0.3717], ["Ni", "1b", 0.441, 0.5, 0.8733], ["Ni", "1b", 0.6864, 0.5, 0.3747], ["Ni", "1b", 0.9331, 0.5, 0.8732], ["Sn", "1a", 0.1254, 0, 0.2498], ["Sn", "1a", 0.38, 0, 0.7487], ["Sn", "1a", 0.6272, 0, 0.2542], ["Sn", "1a", 0.8695, 0, 0.7474], ["Sn", "1b", 0.2518, 0.5, 0.0026], ["Sn", "1b", 0.5052, 0.5, 0.5], ["Sn", "1b", 0.7512, 0.5, 0.0018], ["Sn", "1b", 0.9933, 0.5, 0.4956]], "relaxed_in": "r²SCAN", "before_relaxation": {"source": "a calculated one from the Open Quantum Materials Database", "space_group": "Pm", "cell": {"a": 8.518, "b": 4.259, "c": 12.774, "beta": 109.46}, "sites": [["Hf", "1a", 0, 0, 0], ["Hf", "1a", 0.2499, 0, 0.4991], ["Hf", "1a", 0.5014, 0, 0.0012], ["Hf", "1b", 0.1247, 0.5, 0.7491], ["Ti", "1a", 0.7506, 0, 0.5], ["Ti", "1b", 0.3756, 0.5, 0.2511], ["Ti", "1b", 0.6259, 0.5, 0.7499], ["Ti", "1b", 0.8757, 0.5, 0.25], ["Ni", "1a", 0.0581, 0, 0.6225], ["Ni", "1a", 0.3157, 0, 0.1291], ["Ni", "1a", 0.5653, 0, 0.6245], ["Ni", "1a", 0.8142, 0, 0.129], ["Ni", "1b", 0.1874, 0.5, 0.3723], ["Ni", "1b", 0.4406, 0.5, 0.8736], ["Ni", "1b", 0.6866, 0.5, 0.3745], ["Ni", "1b", 0.9336, 0.5, 0.8733], ["Sn", "1a", 0.1254, 0, 0.25], ["Sn", "1a", 0.3802, 0, 0.749], ["Sn", "1a", 0.6273, 0, 0.254], ["Sn", "1a", 0.8693, 0, 0.7474], ["Sn", "1b", 0.2518, 0.5, 0.0028], ["Sn", "1b", 0.5055, 0.5, 0.5], ["Sn", "1b", 0.7511, 0.5, 0.0015], ["Sn", "1b", 0.9934, 0.5, 0.496]]}}, "notes_on_the_results": {"notes": ["With a gap as narrow as this crystal's, r²SCAN can put the wrong valley lowest, as it does in Ge.", "The formation energy is relative to hcp Hf, ω-Ti (lower in r²SCAN than its usual form), ferromagnetic fcc Ni and grey Sn.", "No moments survive from a start with parallel spins.", "The band gap is direct, at Γ. The conduction bands are as low at the zone-boundary point k = (0, 0.5, 0.5), to within 0.01 eV. Here k is in the reciprocal axes of the conventional cell."]}, "run_times": {"relaxation_and_ground_state": ["The learned potential PET-OMat, first guess at the structure, which DFT may not use (24 atoms): 11 s on 4 vCPUs (AMD EPYC).", "r²SCAN single point, 2 runs (24 atoms): 48 s (30 k-points) and 77 s (24 k-points, spin-polarised) on 4 vCPUs.", "r²SCAN single point, 2 runs (24 atoms): 36 s (144 k-points) and 46 s (100 k-points) on 16 vCPUs (AMD EPYC).", "r²SCAN relaxation (24 atoms, 48 k-points, 4 steps): 37 s on 16 vCPUs (AMD EPYC).", "r²SCAN single point with band energies, 2 runs (24 atoms, 60 k-points): 30 s (bands at 21 k-points) and 79 s (bands at 116 k-points) on 16 vCPUs (AMD EPYC).", "r²SCAN+SOC single point with band energies (24 atoms, 30 k-points, bands at 12 k-points): 68 s on 16 vCPUs (AMD EPYC).", "Together these used 88 vCPU-minutes."]}}